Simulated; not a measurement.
{"formula": "Ca4Ir0.25Pd0.75O6", "space_group": "R-3c", "property": "random alloy", "of": {"alloy": "Ca4Ir1-xPdxO6", "x": 0.75}, "method": {"name": "r²SCAN on a special quasirandom cell of 88 atoms, at 0 K and without the entropy of mixing; the gap is HSE06's without spin–orbit coupling, from that cell's highest filled level to its lowest empty one", "program": "The DFT code, and icet 4.0 for the arrangement", "known_error": "In our one test on a magnet of a 4d or 5d metal HSE06's gap was about 2 eV wider than the measured one, and in 44 magnetic insulators of 3d metals it missed by 0.7 eV on average."}, "notes": ["The gap is that of one small arrangement, whose outermost levels may lie on a few atoms, so it can differ in a larger cell.", "In our tests two codes' mixing energies differed by up to 1.3 meV per atom, which here would be 0.08 eV in the interaction parameter.", "Without a U, r²SCAN's gap in a compound with moments on an open d shell can be several times too narrow, or missing.", "HSE06 can hold up the moments of an open d shell, and open a false gap in a compound that is really a metal, or make a real gap far too wide.", "r²SCAN can choose the wrong magnetic order for an end member, or give one to a crystal that really has none.", "Spin–orbit coupling is left out, though it is strong on Ir, and can change or remove the moments, and with them the order and any gap.", "The cell holds only 2 Ir atoms, so it is a rough stand-in for a random alloy.", "The distances are means over each shared site's 6 nearest atoms.", "The formation energy is relative to fcc Ca, fcc Pd (ferromagnetic in r²SCAN, unlike the real metal; the moments lower that metal by about 10 meV per Pd atom), fcc Ir and O₂ molecules."], "structure": {"cell": {"a": 9.293, "c": 11.173}, "sites": [["Ca", "6a", 0, 0, 0.25], ["Ca", "18e", 0.365, 0, 0.25], [{"Ir": 0.25, "Pd": 0.75}, "6b", 0, 0, 0], ["O", "36f", 0.0329, 0.1918, 0.3957]], "relaxed_in": "r²SCAN", "starting_structure": "one between the relaxed Ca4IrO6 and Ca4PdO6, both begun in the structure of Ca4IrO6, which is a measured one from the Crystallography Open Database"}, "values": {"band_gap_eV": 1.62, "mixing_energy_meV_per_atom": 0.4, "interaction_parameter_eV_per_shared_site": 0.023, "formation_energy_eV_per_atom": -2.554, "net_spin_moment_μB_per_atom": 0.02, "mean_sizes_of_spin_moments_in_atomic_spheres_μB": {"Ir": 0.46}, "density_g_per_cm3": 4.58, "volume_Å3_per_atom": 12.66, "volume_above_vegards_law_percent": 0.0, "mean_nearest_neighbour_distances_Å": {"Ir–O": 2.03, "Pd–O": 2.02}}, "ground_state": {"method": "r²SCAN", "program": "dft", "energy_above_hull_meV_per_atom": 20}, "notes_on_the_results": {"notes": ["Among measured and predicted phases the hull is of Ca6PdO8 (Fm-3m), Ca3IrO6 (R-3), CaPd3O4 (Pm-3n) and CaO (Fm-3m), and lies 20 meV per atom below the end members in this structure, from which the mixing energy is taken.", "The cell's spins were started in the ferromagnetic order that was found for Ca4IrO6. No other start was tried, so a lower state may exist, and a real alloy's spins may be disordered. The mixing energy is taken from each end member's own lowest state, which for Ca4PdO6 has no moments.", "The structure is the supercell's average, in Ca4IrO6's symmetry, and the atoms lie up to 0.04 Å from its sites. A learned potential took the relaxation's first steps, and DFT finished it."]}, "run_times": {"this_property": ["r²SCAN single point, 3 runs (22 atoms): from 9 s (108 k-points, light settings) to 14 s (80 k-points, spin-polarised, light settings) on 4 vCPUs (AMD EPYC), summing to 35 s.", "r²SCAN single point, 23 runs (spin-polarised): from 8 s (22 atoms, 108 k-points, light settings) to 2.8 min (44 atoms, 216 k-points) on 16 vCPUs (AMD EPYC), summing to 13 min.", "r²SCAN relaxation, 6 runs (spin-polarised): from 18 s (22 atoms, 128 k-points, 5 steps) to 2.1 min (44 atoms, 72 k-points, 7 steps) on 16 vCPUs (AMD EPYC), summing to 6.3 min.", "r²SCAN single point with band energies, 4 runs (22 atoms, 320 k-points, spin-polarised): from 33 s (bands at 10 k-points) to 56 s (bands at 218 k-points) on 16 vCPUs (AMD EPYC), summing to 2.9 min.", "r²SCAN single point with density of states (22 atoms, 100 k-points, 800-point k-mesh for the density of states, spin-polarised): 75 s on 16 vCPUs (AMD EPYC).", "r²SCAN+SOC single point with density of states (22 atoms, 100 k-points, 800-point k-mesh for the density of states): 11 min on 16 vCPUs (AMD EPYC).", "r²SCAN+SOC single point with band energies, 2 runs (22 atoms, 100 k-points): 3.4 min (bands at 15 k-points) and 6.8 min (with a search for the band edges over many further k-points) on 16 vCPUs (AMD EPYC).", "The learned potential PET-MAD, first guess at the structure, which DFT may not use (22 atoms): 15 s on 4 vCPUs (Intel Xeon).", "r²SCAN single point, 2 runs (22 atoms): 21 s (128 k-points) and 23 s (32 k-points, spin-polarised) on 4 vCPUs (Intel Xeon).", "r²SCAN single point (88 atoms, 96 k-points, spin-polarised): 20 min on 16 vCPUs (Intel Xeon).", "r²SCAN relaxation (22 atoms, 32 k-points, 4 steps): 14 s on 4 vCPUs (Intel Xeon).", "r²SCAN relaxation (88 atoms, 48 k-points, spin-polarised, 6 steps): 15 min on 16 vCPUs (Intel Xeon).", "r²SCAN single point with band energies, 3 runs: from 18 s (22 atoms, 32 k-points, bands at 42 k-points) to 30 min (88 atoms, 96 k-points, bands at 119 k-points, spin-polarised) on 16 vCPUs, summing to 56 min.", "r²SCAN single point with band energies (22 atoms, 32 k-points, bands at 16 k-points): 18 s on 4 vCPUs (Intel Xeon).", "The learned potential PET-OMat, relaxations of the shaken end members, with the choice of their supercell (88 atoms): 43 s on 4 vCPUs (Intel Xeon).", "icet and the learned potential PET-OMat, search for a special quasirandom structure, and its relaxation to start DFT from (88 atoms): 27 s on 4 vCPUs (AMD EPYC).", "HSE06 single point with band energies (88 atoms, 8 k-points, bands at 3 k-points, spin-polarised): 12 min on 32 vCPUs (Intel Xeon).", "Together these used 43 vCPU-hours.", "Of these, the runs added for a random alloy's supercell (methods run: r²SCAN, a learned potential, HSE06) used 37 vCPU-hours.", "A calculation may also rest on runs that weren't added for it.", "Its runs, timed or not, include those on its pure end members."]}}